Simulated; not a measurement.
{"formula": "IrF3", "space_group": "R-3c", "property": "Seebeck coefficient against doping and temperature", "of": {"carriers": "electrons"}, "method": {"name": "Boltzmann equation at a constant relaxation time, on HSE06's bands with spin–orbit coupling, as our own script fitted them to its levels and r²SCAN's", "program": "The DFT code and BoltzTraP2 26.3.1"}, "notes": ["BoltzTraP2 interpolated the bands from 215 k-points that symmetry leaves distinct, and misses further points near the edges by about 1 meV.", "Each mass is that of one parabolic band with as many electrons and the same conductivity or Seebeck coefficient.", "The values without an axis are for grains of all orientations side by side.", "While one sign of carrier conducts, the coefficient depends on how the relaxation time changes with energy, and not on its length. The second set of values has scattering in proportion to the density of states, which in doped crystals missed measurements by more, nearly always falling short, and sometimes had the wrong sign.", "Doping only moves the Fermi level in the static crystal's bands, which is crude at 10²¹ per cm³. Phonon drag and polarons are left out, and whether the crystal can be so doped or so heated isn't calculated.", "The remaining notes are on the crystal's structure and ground state.", "In our tests on compounds of Rh, Ir, Pd, Pt or Au with oxygen or a halogen, the gap in r²SCAN was typically 30 to 50% narrower than HSE06's, which may itself be too wide."], "caution": "Some of these results are doubtful; see the notes after them.", "values": {"net_doping_per_cm3": [1e+18, 1e+19, 1e+20, 1e+21], "seebeck_coefficient_microvolt_per_K": {"300 K": [-760, -562, -365, -180], "600 K": [-836, -638, -440, -244], "900 K": [-870, -672, -474, -276]}, "seebeck_coefficient_with_scattering_by_density_of_states_microvolt_per_K": {"300 K": [-701, -503, -308, -139], "600 K": [-809, -611, -413, -224], "900 K": [-859, -661, -463, -268]}, "seebeck_coefficient_by_axis_microvolt_per_K": {"a": {"300 K": [-757, -559, -362, -177], "600 K": [-834, -636, -438, -242], "900 K": [-868, -670, -472, -274]}, "c": {"300 K": [-768, -569, -372, -186], "600 K": [-841, -643, -445, -248], "900 K": [-874, -676, -478, -279]}}, "conductivity_over_relaxation_time_1e18_per_ohm_m_s": {"300 K": [0.011, 0.11, 1.1, 11], "600 K": [0.01, 0.1, 1.0, 10], "900 K": [0.0094, 0.094, 0.94, 9.3]}, "conductivity_over_relaxation_time_by_axis_1e18_per_ohm_m_s": {"a": {"300 K": [0.011, 0.11, 1.1, 11], "600 K": [0.01, 0.1, 1.0, 9.8], "900 K": [0.0092, 0.092, 0.92, 9.1]}, "c": {"300 K": [0.011, 0.11, 1.1, 11], "600 K": [0.01, 0.1, 1.0, 10], "900 K": [0.0099, 0.099, 0.98, 9.7]}}, "fermi_level_above_the_conduction_band_bottom_eV": {"300 K": [-0.16, -0.1, -0.04, 0.03], "600 K": [-0.38, -0.26, -0.14, -0.01], "900 K": [-0.62, -0.44, -0.26, -0.07]}, "conductivity_mass_in_electron_masses": {"300 K": [2.5, 2.5, 2.5, 2.6], "600 K": [2.8, 2.8, 2.8, 2.8], "900 K": [3.0, 3.0, 3.0, 3.0]}, "seebeck_mass_in_electron_masses": {"300 K": [7.9, 7.9, 7.9, 8.0], "600 K": [7.1, 7.1, 7.1, 6.9], "900 K": [6.2, 6.2, 6.2, 6.0]}, "highest_power_factor_over_relaxation_time_1e10_W_per_m_K2_s": {"300 K": 35, "600 K": 59, "900 K": 70}, "doping_at_that_power_factor_per_cm3": {"300 K": 1e+21, "600 K": 1e+21, "900 K": 1e+21}, "seebeck_coefficient_at_that_power_factor_microvolt_per_K": {"300 K": -180, "600 K": -244, "900 K": -276}, "gap_of_these_bands_eV": 3.11}, "structure": {"cell": {"a": 4.94, "c": 13.723}, "sites": [["Ir", "6b", 0, 0, 0], ["F", "18e", 0.3301, 0, 0.25]], "relaxed_in": "r²SCAN", "starting_structure": "a measured one from the Crystallography Open Database"}, "ground_state": {"method": "r²SCAN", "program": "dft", "energy_above_hull_meV_per_atom": 0, "magnetic_order": "none"}, "notes_on_the_results": {"notes": ["The bands are r²SCAN's, corrected by a fit to HSE06's own levels at 49 k-points. Near the edges the fit misses a point that is left out of it by about 4 meV, on average.", "The bands have a gap of 3.11 eV, against a gap of 1.58 eV in r²SCAN with spin–orbit coupling.", "Within 0.3 eV of their bottom, the conduction bands have minima at the zone-boundary point k = (0, 0.5, 1) (3 valleys) and at Γ (one valley, 0.13 eV higher). Here k is in the reciprocal axes of the conventional cell. Valleys with a barrier of under 15 meV between them count as one.", "The highest power factor is sought among the dopings of 10¹⁷ to 10²¹ per cm³ that give the coefficient the carriers' own sign, and leave the Fermi level within 0.5 eV of the gap. At 300, 600 and 900 K it is still rising at one of those limits."], "on_the_method": {"known_error": "In our only tests with gaps over 1 eV in r²SCAN, on three oxides and TiCoSb, whose gaps reach 2.2 eV, it fell short of all 14 measured coefficients, typically by a third."}}, "run_times": {"this_property": ["r²SCAN+SOC single point with band energies, 3 runs (8 atoms, 100 k-points): from 8 s (bands at 49 k-points) to 11 s (bands at 108 k-points) on 16 vCPUs (AMD EPYC), summing to 28 s.", "r²SCAN+SOC single point with band energies, 2 runs (8 atoms, 100 k-points): 11 s (bands at 13 k-points) and 12 s (bands at 24 k-points) on 4 vCPUs (AMD EPYC).", "Gaussian-process model of a hybrid's correction to the bands, 3 runs: 1 s each on 4 vCPUs, summing to 3 s.", "HSE06+SOC single point with band energies, 2 runs (8 atoms, 4×4×4 k-mesh, light settings): 58 s (bands at 16 k-points) and 62 s (bands at 20 k-points) on 16 vCPUs (AMD EPYC).", "BoltzTraP2, band interpolation and Boltzmann transport (8 atoms, 6 bands, 215 irreducible k-points): 6 s on 4 vCPUs (AMD EPYC).", "BoltzTraP2, band interpolation and search for valleys (8 atoms, 6 bands, 215 irreducible k-points): 3 s on 4 vCPUs (AMD EPYC).", "Together these used 42 vCPU-minutes."]}}